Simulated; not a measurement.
{"formula": "Rb3TiBr7", "space_group": "Cm", "property": "electric field gradients and quadrupole couplings", "method": {"name": "r²SCAN+rVV10", "program": "dft", "known_error": "In our tests on 74 crystals, 83 quadrupole couplings of various elements lay typically 10% from the measured ones, and within 25% four times in five, though small ones can be far off."}, "notes": ["The gradients are for atoms at rest. Vzz is the tensor's principal value of largest size. A coupling is the size of eQVzz/h, for the isotope's tabulated quadrupole moment Q (Stone, IAEA, INDC(NDS)-0833, 2021). A site's number counts its element's sites in the structure's order.", "The remaining notes are on the crystal's structure and ground state.", "The gap of a halide in r²SCAN+rVV10 is typically 25 to 35% too narrow, by our tests."], "caution": "Some of these results are doubtful; see the notes after them.", "values": {"sites": {"Rb1": {"Vzz_1e21_V_per_m2": -2.71, "asymmetry": 0.25, "isotope": "87Rb", "quadrupole_coupling_size_MHz": 8.75, "highest_NQR_line_MHz": 4.42}, "Rb2": {"Vzz_1e21_V_per_m2": 4.43, "asymmetry": 0.82, "isotope": "87Rb", "quadrupole_coupling_size_MHz": 14.3, "highest_NQR_line_MHz": 7.91}, "Ti": {"Vzz_1e21_V_per_m2": 2.12, "asymmetry": 0.1, "isotope": "49Ti", "quadrupole_coupling_size_MHz": 12.6, "highest_NQR_line_MHz": 2.71}, "Br1": {"Vzz_1e21_V_per_m2": 21.0, "asymmetry": 0.15, "Vzz_axis": "towards a neighbouring Ti", "isotope": "79Br", "quadrupole_coupling_size_MHz": 157, "highest_NQR_line_MHz": 78.7}, "Br2": {"Vzz_1e21_V_per_m2": 21.6, "asymmetry": 0.07, "Vzz_axis": "towards a neighbouring Ti", "isotope": "79Br", "quadrupole_coupling_size_MHz": 161, "highest_NQR_line_MHz": 80.7}, "Br3": {"Vzz_1e21_V_per_m2": -3.73, "asymmetry": 0.24, "Vzz_axis": "towards a neighbouring Rb", "isotope": "79Br", "quadrupole_coupling_size_MHz": 27.8, "highest_NQR_line_MHz": 14.1}, "Br4": {"Vzz_1e21_V_per_m2": 17.9, "asymmetry": 0.22, "Vzz_axis": "towards a neighbouring Ti", "isotope": "79Br", "quadrupole_coupling_size_MHz": 133, "highest_NQR_line_MHz": 67.3}, "Br5": {"Vzz_1e21_V_per_m2": 18.9, "asymmetry": 0.18, "Vzz_axis": "towards a neighbouring Ti", "isotope": "79Br", "quadrupole_coupling_size_MHz": 141, "highest_NQR_line_MHz": 70.8}}}, "structure": {"cell": {"a": 9.337, "b": 10.018, "c": 8.841, "beta": 108.59}, "sites": [["Rb", "2a", 0, 0, 0], ["Rb", "4b", 0.0766, 0.2669, 0.5374], ["Ti", "2a", 0.4897, 0, 0.0536], ["Br", "2a", 0.363, 0, 0.2777], ["Br", "2a", 0.6065, 0, 0.8344], ["Br", "2a", 0.8809, 0, 0.5998], ["Br", "4b", 0.1667, 0.3232, 0.1989], ["Br", "4b", 0.3068, 0.1749, 0.9048]], "relaxed_in": "r²SCAN+rVV10", "starting_structure": "a calculated one from the Alexandria database"}, "ground_state": {"method": "r²SCAN+rVV10", "program": "dft", "energy_above_hull_meV_per_atom": 84, "magnetic_order": "none"}, "notes_on_the_results": {"notes": ["By Löwdin's projections, Br1's p orbital along the axis of Vzz holds 1.74 electrons, and the two across it 1.91 each on average; Br2's p orbital along the axis of Vzz holds 1.69 electrons, and the two across it 1.89 each on average; Br5's p orbital along the axis of Vzz holds 1.71 electrons, and the two across it 1.88 each on average. These counts move charge from anions to cations, so they compare only between sites with like neighbours, and to about 0.03 electron. In our tests an imbalance of under 0.2 electron followed the gradient poorly.", "Where the asymmetry is near 1, Vzz's sign and axis say little."]}, "run_times": {"this_property": ["r²SCAN+rVV10 single point with electric field gradients (11 atoms, 96 k-points): 24 s on 16 vCPUs (Intel Xeon).", "r²SCAN+rVV10 single point (11 atoms, 96 k-points): 32 s on 16 vCPUs (Intel Xeon).", "Together these used 15 vCPU-minutes."]}}